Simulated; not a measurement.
{"formula": "AlZr6N4", "space_group": "Cmcm", "property": "band gap", "method": {"name": "HSE06, without phonons or spin–orbit coupling", "program": "dft", "known_error": "In our tests HSE06 closed several narrow gaps, of up to 0.3 eV, and an optical one of 0.75 eV. A zero can also be false where the real crystal has a lower symmetry."}, "notes": ["The calculation keeps the crystal's symmetry, so it could miss a gap that needs orbitals or charges to order, or atoms to pair."], "structure": {"cell": {"a": 3.317, "b": 11.029, "c": 17.318}, "sites": [["Al", "4c", 0, 0.1629, 0.25], ["Zr", "4a", 0, 0, 0], ["Zr", "4c", 0, 0.8595, 0.25], ["Zr", "8f", 0, 0.2761, 0.0826], ["Zr", "8f", 0, 0.4617, 0.6482], ["N", "8f", 0, 0.0922, 0.6182], ["N", "8f", 0, 0.3613, 0.5368]], "relaxed_in": "r²SCAN", "starting_structure": "a calculated one from the Alexandria database"}, "values": {"band_gap_eV": 0.0}, "ground_state": {"method": "r²SCAN", "program": "dft", "energy_above_hull_meV_per_atom": 51, "band_gap_eV": 0.0, "magnetic_order": "none"}, "run_times": {"this_property": ["HSE06 single point with band energies (22 atoms, 54 k-points, bands at 14 k-points): 13 min on 16 vCPUs (AMD EPYC)."]}}